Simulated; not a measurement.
{"formula": "Ag2TeS3", "space_group": "Cc", "property": "large polarons", "method": {"name": "r²SCAN, by Fröhlich's model and Feynman's solution of it, from the band masses, the Born charges and the vibrations at Γ", "program": "dft", "known_error": "In our tests on six simple semiconductors and halides, the electrons' coupling lay within 20% of the value that follows from measurements in five (listed by Devreese, arXiv:cond-mat/0004497) and was half of it in CuCl (whose measured phonon we took from memory), and holes, edges of d or f bands and compounds of Pb, Bi or Po weren't tested."}, "notes": ["Spin–orbit coupling is left out. Where an edge is made of the levels of Te, other than s levels, it can change that carrier's mass severalfold, and the other values change with the mass.", "Masses are in electron masses, at the polar phonons' energy from each band edge, and α is the Fröhlich coupling. The model leaves out short-range forces, which can trap a carrier whatever its α.", "Here k is in the reciprocal vectors of the cell that is given.", "The remaining notes are on the crystal's structure and ground state.", "r²SCAN puts Cu's and Ag's filled d levels too high, so such a compound's gap is typically 0.6 to 1.1 eV too narrow, and can close."], "caution": "Some of these results are doubtful; see the notes after them.", "values": {"electron_frohlich_coupling": null, "electron_polaron_binding_meV": null, "electron_polaron_mass_m_e": null, "hole_frohlich_coupling": null, "hole_polaron_binding_meV": null, "hole_polaron_mass_m_e": null, "mean_longitudinal_polar_phonon_meV": null}, "structure": {"cell": {"a": 6.832, "b": 11.562, "c": 7.987, "beta": 115.79}, "sites": [["Ag", "4a", 0, 0.0499, 0], ["Ag", "4a", 0.004, 0.2808, 0.455], ["Te", "4a", 0.0149, 0.3954, 0.9857], ["S", "4a", 0.2308, 0.2287, 0.1007], ["S", "4a", 0.2598, 0.4601, 0.6801], ["S", "4a", 0.281, 0.128, 0.6375]], "relaxed_in": "r²SCAN", "starting_structure": "a measured one from the Crystallography Open Database"}, "ground_state": {"method": "r²SCAN", "program": "dft", "energy_above_hull_meV_per_atom": 0, "magnetic_order": "none"}, "notes_on_the_results": {"notes": ["A polar vibration is so soft that the coupling depends on small errors in the forces. The lowest polar one lies at 32 cm⁻¹, and its kinetic energy is 84% Ag. Adding (2.5 meV)² to the square of each vibration's energy changes the coupling by more than our limit of 8%.", "ε∞ is 7.87 and ε₀ is 12.4, and 1/ε∞ − 1/ε₀, as a mean over directions, is 0.0460. The longitudinal polar modes that screen most lie between 6 and 41 meV. One mean stands for them only roughly. Of all this, only ε∞ counts as a value.", "Electrons, at Γ: the conductivity mass is 0.54, and α uses ⟨√m⟩² = 0.62. Summed over the polar modes, α is 1.03, and with a mean phonon of 19 meV the length √(ħ/2mω) is 17.9 Å. The polaron is bound by 20.0 meV, and its mass is 0.68. With the band's anisotropy, the coupling is taken to add to the polaron's mass as α = 1.25 would in a round band. By direction and band, the masses run from about 0.34 to 2.1 or more, so one mass stands for them only roughly. None of these numbers for the electrons counts as a value, since they rest on that soft vibration, and since in r²SCAN another valley at a point near k = (0.31, 1, −0.13), or a flat stretch of the band, lies within 0.05 eV of their edge, and the model leaves that out.", "Holes, at Γ: the conductivity mass is 1.8, and α uses ⟨√m⟩² = 2.3. Summed over the polar modes, α is 1.97, and with a mean phonon of 19 meV the length √(ħ/2mω) is 9.4 Å. The polaron is bound by 38.4 meV, and its mass is 3.1. With the band's anisotropy, the coupling is taken to add to the polaron's mass as α = 2.58 would in a round band. By direction and band, the masses run from about 1.1 to 11 or more, so one mass stands for them only roughly. Another valley at a point near k = (0.11, 1, −0.24), 0.06 eV further from the gap, is left out. None of these numbers for the holes counts as a value, since they rest on that soft vibration."]}, "run_times": {"this_property": ["r²SCAN DFPT Γ-point phonons, permittivity and Born charges with their ground state (12 atoms, 63 k-points, further k-points of its own for the field's response): 84 s on 16 vCPUs (AMD EPYC).", "r²SCAN single point with band energies (12 atoms, 36 k-points, bands at 105 k-points): 16 s on 16 vCPUs (AMD EPYC).", "r²SCAN single point with band energies, 6 runs (12 atoms, 36 k-points): from 16 s (bands at 11 k-points) to 23 s (bands at 16 k-points) on 4 vCPUs (AMD EPYC), summing to 2.0 min.", "Together these used 35 vCPU-minutes."]}}